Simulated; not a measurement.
{"series": "As on Ge in Si₃Ge", "what_changes": "the dopant's concentration, and with it the shape of its ordered array", "about": "These values are gathered from the members' own records, and the series may have further members that aren't given here. A pair of members is compared in the methods that have both. The methods disagree on it if two put it in opposite orders, each by more than any stated margin, and it's otherwise too close to tell if one is within that margin. Signs are counted likewise. A percentage is null where the mean size is within the margin. Agreement between methods doesn't show that they're right.", "quantities": [{"quantity": "free electrons for each dopant, with holes negative", "methods_and_checks": ["Plane-wave PAW calculations in VASP 6.6.1 (our patched build) of ordered supercells with the undoped lattice, on r²SCAN's structures (with rVV10 in a layered host), with no spin–orbit coupling. Our own script unfolds their bands onto the host's."], "members": [{"member": "1.56% of the Ge sites (1.9×10²⁰ cm⁻³)", "r²SCAN": 1.0, "TASK": 1.0, "LAK": 1.0}, {"member": "2.08% of the Ge sites (2.5×10²⁰ cm⁻³)", "r²SCAN": 1.0, "TASK": 1.0, "LAK": 1.0}, {"member": "3.12% of the Ge sites (3.8×10²⁰ cm⁻³)", "HSE06": 1.0, "r²SCAN": 1.0, "TASK": 1.0, "LAK": 1.0}, {"member": "6.25% of the Ge sites (7.5×10²⁰ cm⁻³)", "HSE06": 1.0, "r²SCAN": 1.0, "TASK": 1.0, "LAK": 1.0}, {"member": "12.5% of the Ge sites (1.5×10²¹ cm⁻³)", "HSE06": 1.0, "r²SCAN": 1.0, "TASK": 1.0, "LAK": 1.0}], "agreement": {"margin": 0.15, "all methods": {"on_each_member's_sign": {"agree": 5, "disagree": 0}, "on_each_pair's_order": {"agree": 0, "disagree": 0, "too_close_to_tell": 10}}, "TASK against r²SCAN": {"on_each_member's_sign": {"agree": 5, "disagree": 0}, "on_each_pair's_order": {"agree": 0, "disagree": 0, "too_close_to_tell": 10}, "mean_difference": 0.0, "mean_absolute_difference_as_percent_of_the_mean_size": 0.0, "mean_absolute_difference_in_changes_between_members_as_percent_of_their_mean_size": null}, "LAK against r²SCAN": {"on_each_member's_sign": {"agree": 5, "disagree": 0}, "on_each_pair's_order": {"agree": 0, "disagree": 0, "too_close_to_tell": 10}, "mean_difference": 0.0, "mean_absolute_difference_as_percent_of_the_mean_size": 0.0, "mean_absolute_difference_in_changes_between_members_as_percent_of_their_mean_size": null}, "HSE06 against r²SCAN": {"on_each_member's_sign": {"agree": 3, "disagree": 0}, "on_each_pair's_order": {"agree": 0, "disagree": 0, "too_close_to_tell": 3}, "mean_difference": 0.0, "mean_absolute_difference_as_percent_of_the_mean_size": 0.0, "mean_absolute_difference_in_changes_between_members_as_percent_of_their_mean_size": null}}}, {"quantity": "the change in the gap between the host's band edges, at the undoped lattice, in eV", "methods_and_checks": ["Plane-wave PAW calculations in VASP 6.6.1 (our patched build) of ordered supercells with the undoped lattice, on r²SCAN's structures (with rVV10 in a layered host), with no spin–orbit coupling. Our own script unfolds their bands onto the host's. None of these functionals has the carriers' dynamical screening, which narrows a real doped crystal's gap, and only the hybrid has part of their exchange. The gap's narrowing by carriers missed our check: for Si in β-Ga₂O₃ and Zn in GaAs, HSE06 gave only about 12% of that inferred from measurements, and the meta-GGAs about 5%. For 11 isovalent dopants in tetrahedral hosts and In₂O₃, HSE06's change of gap, with the lattice free, always had the measured sign, and a median error of 0.02 eV, or 18% (15 to 34% in the meta-GGAs). It missed our check on the differences between one host's dopants. The array's shape matters. For 147 dopants in two shapes of cell, scaled to one concentration, r²SCAN's change of gap differed by a median of 0.012 eV (28% of it), and for one in ten by over 0.04 eV, or more than its own size. The edges are the host's own, at Γ and at M, and each is the mean of any states that the dopant splits, at one k-point of the cell. Its own states, a split-off one or another valley may lie further into the gap."], "members": [{"member": "1.56% of the Ge sites (1.9×10²⁰ cm⁻³)", "r²SCAN": -0.031, "TASK": -0.042, "LAK": -0.035}, {"member": "2.08% of the Ge sites (2.5×10²⁰ cm⁻³)", "r²SCAN": -0.037, "TASK": -0.05, "LAK": -0.043}, {"member": "3.12% of the Ge sites (3.8×10²⁰ cm⁻³)", "HSE06": -0.085, "r²SCAN": -0.061, "TASK": -0.077, "LAK": -0.07}, {"member": "6.25% of the Ge sites (7.5×10²⁰ cm⁻³)", "HSE06": -0.091, "r²SCAN": -0.051, "TASK": -0.077, "LAK": -0.058}, {"member": "12.5% of the Ge sites (1.5×10²¹ cm⁻³)", "HSE06": -0.161, "r²SCAN": -0.099, "TASK": -0.141, "LAK": -0.107}], "agreement": {"margin": 0.01, "all methods": {"on_each_member's_sign": {"agree": 5, "disagree": 0}, "on_each_pair's_order": {"agree": 8, "disagree": 0, "too_close_to_tell": 2}}, "TASK against r²SCAN": {"on_each_member's_sign": {"agree": 5, "disagree": 0}, "on_each_pair's_order": {"agree": 8, "disagree": 0, "too_close_to_tell": 2}, "mean_difference": -0.0216, "mean_absolute_difference_as_percent_of_the_mean_size": 38.7, "mean_absolute_difference_in_changes_between_members_as_percent_of_their_mean_size": 46.9}, "LAK against r²SCAN": {"on_each_member's_sign": {"agree": 5, "disagree": 0}, "on_each_pair's_order": {"agree": 8, "disagree": 0, "too_close_to_tell": 2}, "mean_difference": -0.0068, "mean_absolute_difference_as_percent_of_the_mean_size": 12.2, "mean_absolute_difference_in_changes_between_members_as_percent_of_their_mean_size": 7.5}, "HSE06 against r²SCAN": {"on_each_member's_sign": {"agree": 3, "disagree": 0}, "on_each_pair's_order": {"agree": 2, "disagree": 0, "too_close_to_tell": 1}, "mean_difference": -0.042, "mean_absolute_difference_as_percent_of_the_mean_size": 59.7, "mean_absolute_difference_in_changes_between_members_as_percent_of_their_mean_size": 79.2}}}, {"quantity": "the Fermi level's depth into the conduction band, in eV", "methods_and_checks": ["Plane-wave PAW calculations in VASP 6.6.1 (our patched build) of ordered supercells with the undoped lattice, on r²SCAN's structures (with rVV10 in a layered host), with no spin–orbit coupling. Our own script unfolds their bands onto the host's. The rise of the absorption edge, or of the Fermi level over the valence edge, missed our check: for 10 donors in oxides and GaN, HSE06's was always above the measured one, by a median of 0.24 eV, or 82%, and the meta-GGAs' by 0.23 to 0.29 eV. It had the right order in 39 of the 41 pairs of one lab's samples that differ by over 0.05 eV. Between two shapes of cell, for 120 donors and acceptors in r²SCAN, the dopant's effect on the Fermi level differed by a median of 0.006 eV (2% of its depth), and for one in ten by over 0.04 eV (9%). Its effect on the mass differed by under 4% of the mass for nine in ten."], "members": [{"member": "1.56% of the Ge sites (1.9×10²⁰ cm⁻³)", "r²SCAN": 0.231, "TASK": 0.271, "LAK": 0.205}, {"member": "2.08% of the Ge sites (2.5×10²⁰ cm⁻³)", "r²SCAN": 0.253, "TASK": 0.296, "LAK": 0.225}, {"member": "3.12% of the Ge sites (3.8×10²⁰ cm⁻³)", "HSE06": 0.314, "r²SCAN": 0.308, "TASK": 0.355, "LAK": 0.277}, {"member": "6.25% of the Ge sites (7.5×10²⁰ cm⁻³)", "HSE06": 0.459, "r²SCAN": 0.443, "TASK": 0.513, "LAK": 0.411}, {"member": "12.5% of the Ge sites (1.5×10²¹ cm⁻³)", "HSE06": 0.625, "r²SCAN": 0.601, "TASK": 0.686, "LAK": 0.56}], "agreement": {"margin": 0.03, "all methods": {"on_each_member's_sign": {"agree": 5, "disagree": 0}, "on_each_pair's_order": {"agree": 9, "disagree": 0, "too_close_to_tell": 1}}, "TASK against r²SCAN": {"on_each_member's_sign": {"agree": 5, "disagree": 0}, "on_each_pair's_order": {"agree": 9, "disagree": 0, "too_close_to_tell": 1}, "mean_difference": 0.057, "mean_absolute_difference_as_percent_of_the_mean_size": 15.5, "mean_absolute_difference_in_changes_between_members_as_percent_of_their_mean_size": 12.6}, "LAK against r²SCAN": {"on_each_member's_sign": {"agree": 5, "disagree": 0}, "on_each_pair's_order": {"agree": 9, "disagree": 0, "too_close_to_tell": 1}, "mean_difference": -0.0316, "mean_absolute_difference_as_percent_of_the_mean_size": 8.6, "mean_absolute_difference_in_changes_between_members_as_percent_of_their_mean_size": 3.7}, "HSE06 against r²SCAN": {"on_each_member's_sign": {"agree": 3, "disagree": 0}, "on_each_pair's_order": {"agree": 3, "disagree": 0}, "mean_difference": 0.0153, "mean_absolute_difference_as_percent_of_the_mean_size": 3.4, "mean_absolute_difference_in_changes_between_members_as_percent_of_their_mean_size": 6.1}}}, {"quantity": "the electrons' optical mass, in free electron masses", "methods_and_checks": ["Plane-wave PAW calculations in VASP 6.6.1 (our patched build) of ordered supercells with the undoped lattice, on r²SCAN's structures (with rVV10 in a layered host), with no spin–orbit coupling. Our own script unfolds their bands onto the host's. The masses missed our check against measured plasma energies: for 10 pairs of host and dopant, HSE06's median error was 32%, and the meta-GGAs' 19 to 34%. In HSE06, Mo in In₂O₃ got no mass, and counts as a miss. P in Ge was within 1%, Sn in In₂O₃ about 10% too light, C in GaAs 45% too heavy, and Nb in SrTiO₃ 65% too light. Two labs' masses for Al in ZnO themselves differ by a factor of 1.8. Between two shapes of cell, for 120 donors and acceptors in r²SCAN, the dopant's effect on the Fermi level differed by a median of 0.006 eV (2% of its depth), and for one in ten by over 0.04 eV (9%). Its effect on the mass differed by under 4% of the mass for nine in ten."], "members": [{"member": "1.56% of the Ge sites (1.9×10²⁰ cm⁻³)", "r²SCAN": 0.454, "TASK": 0.448, "LAK": 0.451}, {"member": "2.08% of the Ge sites (2.5×10²⁰ cm⁻³)", "r²SCAN": 0.436, "TASK": 0.447, "LAK": 0.454}, {"member": "3.12% of the Ge sites (3.8×10²⁰ cm⁻³)", "HSE06": 0.41, "r²SCAN": 0.426, "TASK": 0.425, "LAK": 0.436}, {"member": "6.25% of the Ge sites (7.5×10²⁰ cm⁻³)", "HSE06": 0.43, "r²SCAN": 0.446, "TASK": 0.436, "LAK": 0.459}, {"member": "12.5% of the Ge sites (1.5×10²¹ cm⁻³)", "HSE06": 0.435, "r²SCAN": 0.459, "TASK": 0.45, "LAK": 0.473}], "agreement": {"margin": 0.04, "all methods": {"on_each_member's_sign": {"agree": 5, "disagree": 0}, "on_each_pair's_order": {"agree": 0, "disagree": 0, "too_close_to_tell": 10}}, "TASK against r²SCAN": {"on_each_member's_sign": {"agree": 5, "disagree": 0}, "on_each_pair's_order": {"agree": 0, "disagree": 0, "too_close_to_tell": 10}, "mean_difference": -0.003, "mean_absolute_difference_as_percent_of_the_mean_size": 1.7, "mean_absolute_difference_in_changes_between_members_as_percent_of_their_mean_size": null}, "LAK against r²SCAN": {"on_each_member's_sign": {"agree": 5, "disagree": 0}, "on_each_pair's_order": {"agree": 0, "disagree": 0, "too_close_to_tell": 10}, "mean_difference": 0.0104, "mean_absolute_difference_as_percent_of_the_mean_size": 2.6, "mean_absolute_difference_in_changes_between_members_as_percent_of_their_mean_size": null}, "HSE06 against r²SCAN": {"on_each_member's_sign": {"agree": 3, "disagree": 0}, "on_each_pair's_order": {"agree": 0, "disagree": 0, "too_close_to_tell": 3}, "mean_difference": -0.0187, "mean_absolute_difference_as_percent_of_the_mean_size": 4.2, "mean_absolute_difference_in_changes_between_members_as_percent_of_their_mean_size": null}}}, {"quantity": "the electrons' optical mass over that of the undoped host's rigid bands with as many, less one, in %", "methods_and_checks": ["Plane-wave PAW calculations in VASP 6.6.1 (our patched build) of ordered supercells with the undoped lattice, on r²SCAN's structures (with rVV10 in a layered host), with no spin–orbit coupling. Our own script unfolds their bands onto the host's. Between two shapes of cell, for 120 donors and acceptors in r²SCAN, the dopant's effect on the Fermi level differed by a median of 0.006 eV (2% of its depth), and for one in ten by over 0.04 eV (9%). Its effect on the mass differed by under 4% of the mass for nine in ten."], "members": [{"member": "1.56% of the Ge sites (1.9×10²⁰ cm⁻³)", "r²SCAN": 1.0, "TASK": 1.0, "LAK": 2.0}, {"member": "2.08% of the Ge sites (2.5×10²⁰ cm⁻³)", "r²SCAN": 0.0, "TASK": 0.0, "LAK": 1.0}, {"member": "3.12% of the Ge sites (3.8×10²⁰ cm⁻³)", "HSE06": -2.0, "r²SCAN": -1.0, "TASK": -1.0, "LAK": 0.0}, {"member": "6.25% of the Ge sites (7.5×10²⁰ cm⁻³)", "HSE06": 0.0, "r²SCAN": 1.0, "TASK": 1.0, "LAK": 1.0}, {"member": "12.5% of the Ge sites (1.5×10²¹ cm⁻³)", "HSE06": -2.0, "r²SCAN": 0.0, "TASK": 0.0, "LAK": 0.0}], "agreement": {"margin": 8.0, "all methods": {"on_each_member's_sign": {"agree": 0, "disagree": 0, "too_close_to_tell": 5}, "on_each_pair's_order": {"agree": 0, "disagree": 0, "too_close_to_tell": 10}}, "TASK against r²SCAN": {"on_each_member's_sign": {"agree": 0, "disagree": 0, "too_close_to_tell": 5}, "on_each_pair's_order": {"agree": 0, "disagree": 0, "too_close_to_tell": 10}, "mean_difference": 0.0, "mean_absolute_difference_as_percent_of_the_mean_size": null, "mean_absolute_difference_in_changes_between_members_as_percent_of_their_mean_size": null}, "LAK against r²SCAN": {"on_each_member's_sign": {"agree": 0, "disagree": 0, "too_close_to_tell": 5}, "on_each_pair's_order": {"agree": 0, "disagree": 0, "too_close_to_tell": 10}, "mean_difference": 0.6, "mean_absolute_difference_as_percent_of_the_mean_size": null, "mean_absolute_difference_in_changes_between_members_as_percent_of_their_mean_size": null}, "HSE06 against r²SCAN": {"on_each_member's_sign": {"agree": 0, "disagree": 0, "too_close_to_tell": 3}, "on_each_pair's_order": {"agree": 0, "disagree": 0, "too_close_to_tell": 3}, "mean_difference": -1.33, "mean_absolute_difference_as_percent_of_the_mean_size": null, "mean_absolute_difference_in_changes_between_members_as_percent_of_their_mean_size": null}}}, {"quantity": "the change in the gap once the lattice is free, in eV", "methods_and_checks": ["Plane-wave PAW calculations in VASP 6.6.1 (our patched build) of ordered supercells with the undoped lattice, on r²SCAN's structures (with rVV10 in a layered host), with no spin–orbit coupling. Our own script unfolds their bands onto the host's. None of these functionals has the carriers' dynamical screening, which narrows a real doped crystal's gap, and only the hybrid has part of their exchange. The gap's narrowing by carriers missed our check: for Si in β-Ga₂O₃ and Zn in GaAs, HSE06 gave only about 12% of that inferred from measurements, and the meta-GGAs about 5%. For 11 isovalent dopants in tetrahedral hosts and In₂O₃, HSE06's change of gap, with the lattice free, always had the measured sign, and a median error of 0.02 eV, or 18% (15 to 34% in the meta-GGAs). It missed our check on the differences between one host's dopants. The array's shape matters. For 147 dopants in two shapes of cell, scaled to one concentration, r²SCAN's change of gap differed by a median of 0.012 eV (28% of it), and for one in ten by over 0.04 eV, or more than its own size. The edges are the host's own, at Γ and at M, and each is the mean of any states that the dopant splits, at one k-point of the cell. Its own states, a split-off one or another valley may lie further into the gap. To that is added the undoped host's change of gap, in r²SCAN, under the strain that would free the doped cell."], "members": [{"member": "3.12% of the Ge sites (3.8×10²⁰ cm⁻³)", "HSE06": -0.094, "r²SCAN": -0.07, "TASK": -0.086, "LAK": -0.079}, {"member": "6.25% of the Ge sites (7.5×10²⁰ cm⁻³)", "HSE06": -0.102, "r²SCAN": -0.062, "TASK": -0.088, "LAK": -0.069}, {"member": "12.5% of the Ge sites (1.5×10²¹ cm⁻³)", "HSE06": -0.176, "r²SCAN": -0.115, "TASK": -0.157, "LAK": -0.122}], "agreement": {"margin": 0.01, "all methods": {"on_each_member's_sign": {"agree": 3, "disagree": 0}, "on_each_pair's_order": {"agree": 2, "disagree": 0, "too_close_to_tell": 1}}, "r²SCAN against HSE06": {"on_each_member's_sign": {"agree": 3, "disagree": 0}, "on_each_pair's_order": {"agree": 2, "disagree": 0, "too_close_to_tell": 1}, "mean_difference": 0.0417, "mean_absolute_difference_as_percent_of_the_mean_size": 33.6, "mean_absolute_difference_in_changes_between_members_as_percent_of_their_mean_size": 45.1}, "TASK against HSE06": {"on_each_member's_sign": {"agree": 3, "disagree": 0}, "on_each_pair's_order": {"agree": 2, "disagree": 0, "too_close_to_tell": 1}, "mean_difference": 0.0137, "mean_absolute_difference_as_percent_of_the_mean_size": 11.0, "mean_absolute_difference_in_changes_between_members_as_percent_of_their_mean_size": 13.4}, "LAK against HSE06": {"on_each_member's_sign": {"agree": 3, "disagree": 0}, "on_each_pair's_order": {"agree": 2, "disagree": 0, "too_close_to_tell": 1}, "mean_difference": 0.034, "mean_absolute_difference_as_percent_of_the_mean_size": 27.4, "mean_absolute_difference_in_changes_between_members_as_percent_of_their_mean_size": 47.6}}}, {"quantity": "the lattice's mean linear strain over the dopants' density, in Å³", "methods_and_checks": ["r²SCAN in VASP 6.6.1 (our patched build): the stress of an ordered supercell, relaxed at the undoped lattice, over the host's stiffness. Against measured lattices, for 17 dopants in Si, Ge, diamond, GaAs, GaSb and two oxides, the median error in the strain over the dopants' density was 0.25 Å³, or 9%, with every sign right, which passed our check. In those oxides, Nb's in SrTiO₃ was 1% too large, and Sn's in In₂O₃ 37% too small. It has no layered host. "], "members": [{"member": "3.12% of the Ge sites (3.8×10²⁰ cm⁻³)", "r²SCAN": -0.8}, {"member": "6.25% of the Ge sites (7.5×10²⁰ cm⁻³)", "r²SCAN": -0.8}, {"member": "12.5% of the Ge sites (1.5×10²¹ cm⁻³)", "r²SCAN": -0.7}]}]}